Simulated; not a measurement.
{"series": "The resistivity of Cu in place of an atom in conductors for wiring (those whose own defects typically add over 60 µΩ·cm per at.%)", "what_changes": "the conductor, and the site in a compound", "about": "These values are gathered from the members' own records, and the series may have further members that aren't given here. A pair of members is compared in the methods that have both. The methods disagree on it if two put it in opposite orders, each by more than any stated margin, and it's otherwise too close to tell if one is within that margin. Signs are counted likewise. A percentage is null where the mean size is within the margin. Agreement between methods doesn't show that they're right.", "quantities": [{"quantity": "the added resistivity in the dilute limit, in µΩ·cm per at.%, as a mean over directions", "methods_and_checks": ["The cold residual resistivity of a lone relaxed defect, by plane-wave PAW DFT, with no spin–orbit coupling. This method passed its lab check on elemental metals. The main method differed from the measured residual resistivities of 67 solutes and vacancies, in 12 elemental metals, by 30% on average, where our limit for passing is 35%. The 6 vacancies were off by a factor of 1.6 on average (5 too high), and the 12 solutes in cobalt by a factor of 1.6 on average (11 too low). The worst was a magnetic solute, too low by a factor of 4.9 in r²SCAN, but within a quarter in three other functionals. The main method differed from 6 less certain values, among them Ru's only two, by a factor of 2.3 on average. We found no measurement for Rh, Ir or a compound."], "members": [{"member": "CoSi: Cu on the Co site", "note": "Its final runs have a smearing of 0.03 eV, in place of our usual 0.1, unless this note says otherwise. Defects add very much in this crystal, as they do in semimetals. The value is only the slope at vanishing concentration, with the pure, cold crystal's Fermi level. A whole at.% would shift and blur the bands, and may add far less, as it may at room temperature. The small cell's value is 64% higher, so the large one's may not have converged. In r²SCAN, PBEsol, RPBE and LAK the program warns that the defect's disturbance fills the supercell.", "r²SCAN": 287.0, "PBEsol": 251.0, "RPBE": 244.0, "LAK": 323.0}, {"member": "CoSi: Cu on the Si site", "note": "Its final runs have a smearing of 0.03 eV, in place of our usual 0.1, unless this note says otherwise. Defects add very much in this crystal, as they do in semimetals. The value is only the slope at vanishing concentration, with the pure, cold crystal's Fermi level. A whole at.% would shift and blur the bands, and may add far less, as it may at room temperature. The small cell's value is 79% higher, so the large one's may not have converged. It has a moment only in r²SCAN, and r²SCAN tends to overstate metals' moments.", "r²SCAN": 525.0, "PBEsol": 310.0, "RPBE": 317.0}, {"member": "MoSi2: Cu on the Mo site", "note": "Defects add very much in this crystal, as they do in semimetals. The value is only the slope at vanishing concentration, with the pure, cold crystal's Fermi level. A whole at.% would shift and blur the bands, and may add far less, as it may at room temperature.", "r²SCAN": 115.0, "PBEsol": 111.0, "RPBE": 111.0, "LAK": 116.0}, {"member": "MoSi2: Cu on the Si site", "note": "Defects add very much in this crystal, as they do in semimetals. The value is only the slope at vanishing concentration, with the pure, cold crystal's Fermi level. A whole at.% would shift and blur the bands, and may add far less, as it may at room temperature. The small cell's value is 75% higher, so the large one's may not have converged. In r²SCAN, PBEsol, RPBE and LAK the program warns that the defect's disturbance fills the supercell.", "r²SCAN": 110.0, "PBEsol": 82.2, "RPBE": 91.6, "LAK": 153.0}, {"member": "Al3Nb: Cu on the Al site 2b", "note": "Its final runs have a smearing of 0.03 eV, in place of our usual 0.1, unless this note says otherwise. Defects add very much in this crystal, as they do in semimetals. The value is only the slope at vanishing concentration, with the pure, cold crystal's Fermi level. A whole at.% would shift and blur the bands, and may add far less, as it may at room temperature. The small cell's value is 24% higher, so the large one's may not have converged.", "r²SCAN": 91.8, "PBEsol": 74.2, "RPBE": 78.5, "LAK": 109.0}, {"member": "Al3Nb: Cu on the Al site 4d", "note": "Its final runs have a smearing of 0.03 eV, in place of our usual 0.1, unless this note says otherwise. Defects add very much in this crystal, as they do in semimetals. The value is only the slope at vanishing concentration, with the pure, cold crystal's Fermi level. A whole at.% would shift and blur the bands, and may add far less, as it may at room temperature. The small cell's value is 17% higher, so the large one's may not have converged.", "r²SCAN": 78.7, "PBEsol": 65.5, "RPBE": 63.0, "LAK": 87.5}, {"member": "Al3Nb: Cu on the Nb site", "note": "Its final runs have a smearing of 0.03 eV, in place of our usual 0.1, unless this note says otherwise. Defects add very much in this crystal, as they do in semimetals. The value is only the slope at vanishing concentration, with the pure, cold crystal's Fermi level. A whole at.% would shift and blur the bands, and may add far less, as it may at room temperature. The small cell's value is 19% higher, so the large one's may not have converged. Its r²SCAN energy of formation is about 0.3 eV lower than in the small cell, and so may not have converged.", "r²SCAN": 90.7, "PBEsol": 82.2, "RPBE": 84.8, "LAK": 105.0}, {"member": "RhSi: Cu on the Rh site", "note": "Defects add very much in this crystal, as they do in semimetals. The value is only the slope at vanishing concentration, with the pure, cold crystal's Fermi level. A whole at.% would shift and blur the bands, and may add far less, as it may at room temperature.", "r²SCAN": 89.1, "PBEsol": 89.4, "RPBE": 93.0, "LAK": 93.6}, {"member": "RhSi: Cu on the Si site", "note": "Defects add very much in this crystal, as they do in semimetals. The value is only the slope at vanishing concentration, with the pure, cold crystal's Fermi level. A whole at.% would shift and blur the bands, and may add far less, as it may at room temperature.", "r²SCAN": 173.0, "PBEsol": 171.0, "RPBE": 185.0, "LAK": 184.0}, {"member": "TiSi: Cu on the Si site", "note": "Defects add very much in this crystal, as they do in semimetals. The value is only the slope at vanishing concentration, with the pure, cold crystal's Fermi level. A whole at.% would shift and blur the bands, and may add far less, as it may at room temperature. The small cell's value is 20% higher, so the large one's may not have converged.", "r²SCAN": 57.4, "PBEsol": 53.9, "RPBE": 55.7, "LAK": 58.5}, {"member": "TiSi: Cu on the Ti site", "note": "Defects add very much in this crystal, as they do in semimetals. The value is only the slope at vanishing concentration, with the pure, cold crystal's Fermi level. A whole at.% would shift and blur the bands, and may add far less, as it may at room temperature.", "r²SCAN": 120.0, "PBEsol": 111.0, "RPBE": 114.0, "LAK": 122.0}, {"member": "VSi2: Cu on the Si site", "note": "Defects add very much in this crystal, as they do in semimetals. The value is only the slope at vanishing concentration, with the pure, cold crystal's Fermi level. A whole at.% would shift and blur the bands, and may add far less, as it may at room temperature.", "r²SCAN": 38.5, "PBEsol": 33.8, "RPBE": 34.8, "LAK": 43.0}, {"member": "VSi2: Cu on the V site", "note": "Defects add very much in this crystal, as they do in semimetals. The value is only the slope at vanishing concentration, with the pure, cold crystal's Fermi level. A whole at.% would shift and blur the bands, and may add far less, as it may at room temperature.", "r²SCAN": 73.4, "PBEsol": 67.2, "RPBE": 70.2, "LAK": 78.9}, {"member": "WSi2: Cu on the Si site", "note": "Defects add very much in this crystal, as they do in semimetals. The value is only the slope at vanishing concentration, with the pure, cold crystal's Fermi level. A whole at.% would shift and blur the bands, and may add far less, as it may at room temperature. The small cell's value is 76% higher, so the large one's may not have converged. In r²SCAN, PBEsol, RPBE and LAK the program warns that the defect's disturbance fills the supercell.", "r²SCAN": 66.3, "PBEsol": 55.5, "RPBE": 59.5, "LAK": 74.5}, {"member": "WSi2: Cu on the W site", "note": "Defects add very much in this crystal, as they do in semimetals. The value is only the slope at vanishing concentration, with the pure, cold crystal's Fermi level. A whole at.% would shift and blur the bands, and may add far less, as it may at room temperature.", "r²SCAN": 85.2, "PBEsol": 84.8, "RPBE": 81.5, "LAK": 81.6}], "agreement": {"margin": 0.1, "PBEsol against r²SCAN": {"on_each_member's_sign": {"agree": 15, "disagree": 0}, "on_each_pair's_order": {"agree": 95, "disagree": 8, "too_close_to_tell": 2}, "mean_difference": -23.9, "mean_absolute_difference_as_percent_of_the_mean_size": 17.9, "mean_absolute_difference_in_changes_between_members_as_percent_of_their_mean_size": 34.4}, "RPBE against r²SCAN": {"on_each_member's_sign": {"agree": 15, "disagree": 0}, "on_each_pair's_order": {"agree": 99, "disagree": 6}, "mean_difference": -21.2, "mean_absolute_difference_as_percent_of_the_mean_size": 17.5, "mean_absolute_difference_in_changes_between_members_as_percent_of_their_mean_size": 35.2}, "LAK against r²SCAN": {"on_each_member's_sign": {"agree": 14, "disagree": 0}, "on_each_pair's_order": {"agree": 88, "disagree": 3}, "mean_difference": 11.0, "mean_absolute_difference_as_percent_of_the_mean_size": 10.9, "mean_absolute_difference_in_changes_between_members_as_percent_of_their_mean_size": 23.3}}}]}